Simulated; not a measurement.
{"material": "amorphous B₆₇H₂₄N₉ at 1.426 g/cm³", "nominal_atomic_percent": {"B": 67.0, "H": 24.0, "N": 9.0}, "how_its_cells_were_made": "Learned potentials (NEPs) cooled 6 melts of about 121 atoms (starting temperature 2300 to 2800 K) at 5 to 22 K/ps, at the stated density. Of several coolings of each, the amorphous one of lowest energy was annealed by the learned potential PET-MAD. The amorphous ones were 6 from NEP89. VASP, in r²SCAN+rVV10 without spin, then relaxed each glass's atoms at 0 K. Springs hindered gas molecules from forming while it was hot. The density is an input. So fast a quench leaves far more dangling bonds than a real film has, and the composition may really crystallise or unmix.", "cell": "Number 3 of 5. One cell's values scatter about the glass's.", "atoms_in_the_cell": {"B": 82, "H": 29, "N": 11}, "structure": {"method": "A learned potential's quench, last relaxed in r²SCAN+rVV10 by our DFT code.", "cubic_cell_side_angstrom": 10.76, "positions_angstrom": {"B": [[2.96, 2.8, 2.47], [9.55, 3.46, 6.15], [8.34, 9.32, 2.06], [0.52, 4.21, 1.48], [6.6, 4.13, 3.04], [1.73, 1.52, 1.98], [8.1, 7.64, 0.55], [9.08, 1.95, 5.11], [6.8, 7.22, 10.13], [9.22, 7.02, 3.3], [10.48, 3.44, 2.97], [10.24, 0.83, 4.53], [3.0, 2.77, 4.44], [5.38, 0.86, 9.65], [0.43, 10.44, 5.55], [0.75, 4.98, 3.08], [9.83, 1.74, 0.89], [8.89, 7.4, 9.64], [5.27, 2.99, 3.25], [4.83, 0.31, 8.11], [2.04, 2.13, 6.5], [6.04, 5.65, 0.2], [1.63, 3.67, 7.2], [8.33, 7.7, 6.16], [9.55, 3.52, 4.43], [6.81, 2.96, 6.45], [0.27, 2.42, 1.7], [8.04, 4.07, 6.83], [7.95, 7.64, 4.41], [0.18, 6.15, 5.66], [9.16, 6.28, 5.01], [7.38, 1.17, 0.57], [0.48, 4.56, 6.16], [7.08, 5.14, 1.66], [1.84, 3.64, 5.43], [5.59, 1.83, 5.97], [1.18, 7.3, 4.8], [8.84, 4.52, 10.02], [10.74, 6.37, 3.88], [0.6, 8.88, 5.23], [9.37, 6.47, 0.34], [8.55, 4.72, 5.21], [7.31, 2.01, 5.12], [5.39, 4.36, 4.37], [5.33, 3.67, 6.06], [10.75, 8.21, 3.57], [0.62, 1.18, 6.17], [2.33, 1.41, 3.55], [1.83, 3.07, 1.09], [6.89, 9.6, 10.58], [6.75, 6.82, 1.28], [0.67, 7.62, 6.43], [9.81, 7.03, 6.69], [8.14, 5.01, 8.28], [10.67, 3.68, 7.53], [10.3, 4.91, 0.28], [6.81, 2.4, 2.85], [6.96, 4.1, 5.15], [8.32, 2.25, 6.68], [4.61, 2.75, 4.81], [0.55, 3.65, 4.38], [8.9, 8.83, 3.51], [8.03, 3.2, 3.94], [3.49, 2.33, 9.92], [1.37, 2.04, 4.84], [2.16, 4.55, 2.08], [2.16, 4.16, 3.75], [5.11, 2.0, 1.14], [9.39, 6.38, 8.21], [6.58, 5.63, 9.25], [8.42, 6.41, 1.84], [7.2, 4.43, 10.61], [9.98, 9.65, 4.62], [10.12, 6.07, 9.74], [8.62, 4.94, 0.8], [9.82, 8.84, 6.32], [9.91, 4.68, 8.72], [0.72, 2.15, 7.65], [0.49, 1.63, 3.34], [5.85, 1.55, 4.21], [7.65, 6.73, 8.41], [8.32, 9.17, 5.13]], "H": [[1.82, 3.43, 9.79], [2.96, 5.29, 1.62], [6.9, 3.3, 10.4], [9.81, 9.6, 7.25], [4.72, 5.35, 4.3], [3.41, 9.6, 7.47], [4.71, 0.02, 6.11], [6.34, 7.69, 6.99], [0.58, 8.63, 2.61], [0.9, 1.62, 8.7], [7.51, 10.0, 5.38], [5.53, 8.78, 9.2], [3.54, 2.36, 8.73], [6.84, 7.35, 4.11], [2.92, 0.39, 3.75], [6.01, 7.53, 1.88], [7.39, 0.39, 9.41], [5.52, 0.46, 3.86], [2.33, 7.16, 4.5], [1.98, 0.58, 1.28], [1.4, 7.72, 7.36], [2.41, 4.27, 7.86], [9.29, 8.52, 9.47], [4.79, 4.34, 6.87], [8.46, 1.47, 7.56], [3.05, 1.54, 6.61], [3.48, 9.76, 9.13], [4.88, 5.42, 0.26], [5.6, 5.37, 8.63]], "N": [[3.94, 9.95, 8.25], [8.75, 1.22, 0.5], [7.3, 7.46, 7.2], [6.73, 0.33, 10.2], [4.63, 1.64, 10.56], [6.21, 8.58, 9.93], [4.38, 2.72, 2.12], [7.92, 9.18, 0.8], [2.39, 2.98, 10.5], [6.53, 1.73, 1.53], [5.15, 0.68, 6.76]]}}, "density": {"method": "It's an input.", "g_per_cm3": 1.43}, "pressure": {"method": "The static pressure at that density, in r²SCAN+rVV10 by our DFT code.", "known_error": "It was within 1.5 GPa of VASP's in 19 films. It depends on the quench, and isn't a prediction of a deposited film's stress.", "gpa": -1.3}, "thermal_conductivity": {"method": "Calculated by the harmonic theory of Allen and Feldman, in r²SCAN+rVV10 without spin, by our plane-wave PAW DFT code. That relaxed the cell's atoms again at its volume, to 0.003 eV/Å, and found its force constants by perturbation theory, at 500 eV and the k-point (¼, ¼, ¼). They were interpolated to 4×4×4 wavevectors, with the long-ranged forces of the Born charges. A mode's diffusivity sums its couplings to the others by the heat flux, and we gave that sum's delta function a Gaussian's standard deviation of 2 meV, which is four spacings of the lower half of the modes. The modes have Bose–Einstein statistics, and the structure is frozen at every temperature. Anharmonicity, the long free paths of sound waves, any electrons' heat and a film's interfaces are left out.", "known_error": "It failed its check, and can read far too low. For 17 films of silicon nitride, silicon and carbon at room temperature, it gave a median 0.7 of the measured value, and 0.4 to 1.0 for eight in ten. It told them apart no better than one constant does. Hydrogenated silicon came out at a third of the measured value, and a bulk diamond-like carbon at under a tenth. Three carbon films read 0.8 to 1.5 at room temperature, and 0.4 to 0.9 at 100 K.", "cautions": ["Some of these results are doubtful; see the notes after them."], "at_300_k_w_per_m_k": 0.625, "along_x_y_and_z_at_300_k_w_per_m_k": [0.552, 0.543, 0.778], "by_temperature_w_per_m_k": {"100 K": 0.243, "150 K": 0.368, "200 K": 0.473, "250 K": 0.558, "300 K": 0.625, "400 K": 0.717, "500 K": 0.773, "600 K": 0.809}, "notes_on_the_results": {"cautions": ["In this cell, halving or doubling the Gaussian changes the value at 100 K by 16%."]}}, "dielectric_response": {"method": "Perturbation theory in r²SCAN+rVV10 by our DFT code, on a shifted 2×2×2 mesh, with the ions' part from the harmonic modes at Γ. One soft mode can dominate that part in a cell.", "known_error": "These weren't checked against measurements, and defect levels in a quenched cell's gap can inflate them. In 16 cells the electronic constant was a median 7% above that of a method in VASP, and the static one 11%.", "electronic_dielectric_constant": 5.07, "static_dielectric_constant": 6.05, "mean_born_charges_e": {"B": 0.28, "H": -0.08, "N": -1.86}}, "notes_on_the_results": {"remarks": ["One melt gave no relaxation. The relaxation stalled."]}, "run_times": ["r²SCAN+rVV10 relaxation, perturbation theory with a field and Allen–Feldman sums in our DFT code (122 atoms): 673 s on 16 vCPUs (AMD EPYC)."]}